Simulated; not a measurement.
{"material": "amorphous SiO₂/largely crystalline HfO₂ with an oxide layer of 75% Lu and 25% Ge", "family": "dipole layers between amorphous silica and largely crystalline hafnia", "design": {"dopant": "Ge", "codopant": "Lu", "share": 75}, "added_cations_1e14_per_cm2": {"Ge": 1.81, "Lu": 5.44}, "method": "Learned potentials made this structure. NEP89 quenched the two films, and PET-MAD relaxed them, and then, with every mass set to 25 u, melted the middle of the stack at 5000 K, held it at 3200 K for 4.5 ps, cooled it to 1400 K in 9 ps and then to 100 K, and relaxed it. r²SCAN at 500 eV (PAW, Γ point, dipole correction) then relaxed it for up to 12 steps, towards 0.12 eV/Å. Atoms tagged 0 stayed where the potentials put them, and those tagged 2 moved as one body. The undoped stacks' and crystalline oxides' values were calculated beforehand in the DFT code, with the same PAW files. A threshold shift is the vacuum step of a blank, which is the same stack with a layer of HfO₂, less this stack's.", "check_against_measurements": "This method missed its check: for six elements, differences between mean shifts were 0.32 V off, where 0.25 was allowed and predicting no change gives 0.44. That supports a large change's direction, and not its size. The other quantities are unchecked. No measured shift was compared for Ge. No measured shift was compared for Lu.", "limits": "There is no silicon channel, gate metal or fixed charge, and the layer was put at the interface by hand. The potentials have no explicit long-range electrostatics. PET-MAD's energies favour large dipoles more than r²SCAN's do, so it probably exaggerates differences between layers. The slab's free faces can set its gap. The melt's height is fixed by an assumed volume for each oxide, which the added thickness mostly repeats.", "note": "This is one small glass. Its step scatters from glass to glass by 0.6 to 1.2 V, depending on the layer, so only the mean of many is a prediction. A state's shares are as the DFT code divides it among the atoms, and another division would give other shares.", "zero_of_the_shifts": "The blank only adds HfO₂ to HfO₂, which should shift nothing, yet its vacuum step lies 0.26 ± 0.05 V from that of the stack with no layer, for an unknown cause. So the zero of these shifts is unsure by about that much, and those from the blank were mostly more negative than the measured ones. This layer's mean shift is negative from the blank and positive from the stack with no layer, so the calculation doesn't show which way it moves a threshold.", "threshold_shift_of_all_cells_V": {"mean": -0.256, "standard_error": 0.082, "cells": 127, "mean_from_the_stack_with_no_layer": 0.015}, "r2SCAN": {"vacuum_step_hafnia_less_silica_eV": -2.129, "slab_gap_eV": 3.81, "highest_filled_state_shares": {"Si": 0.02, "O": 0.9, "Hf": 0.01, "Lu": 0.06, "Ge": 0.0}, "lowest_empty_state_shares": {"Si": 0.0, "O": 0.46, "Hf": 0.53, "Lu": 0.01, "Ge": 0.0}, "threshold_shift_V": 0.197, "largest_force_left_eV_per_angstrom": 0.087, "dopants": {"Ge": {"effective_coordination_number": 3.98, "oxygen_bond_angstrom": 1.749, "share_of_its_oxygens_on_Si": 0.29, "share_of_its_oxygens_on_Hf": 0.43}, "Lu": {"effective_coordination_number": 5.24, "oxygen_bond_angstrom": 2.195, "share_of_its_oxygens_on_Si": 0.39, "share_of_its_oxygens_on_Hf": 0.71}}, "Si_O_Si_bridges": 39, "oxygens_on_one_Si": 18, "O_O_bonds": 0}, "structure_from_the_learned_potentials": {"cell_angstrom": [10.5, 10.5, 29.0], "elements": "Si O O O O Si Si O O O Si O Si O O Si Si O Si Si O O O O O O O Si O O Si O O O O O O O Si O Si Si O O Si O Si O O O O Si O O O O Si O O O Si O O Si O O Si O O Si Si Si O Hf Hf O O O O O O O O Hf O Hf O O O O O Hf O Hf O Hf O O O O O Hf Hf O O Hf Hf O O O O O Hf Hf O O O O Hf Hf O O O O Hf Hf O O O O Hf Hf O O Hf Hf O Hf Hf O O O Hf O Lu O O O O O Lu Lu O Lu Lu Lu O O O Ge O Ge O O O", "tags": "000001011011011100101010101100101100001101100101011011011110000110100100221222121111112221212121122121112212111222111122122112111222222112212211111111111111111111111", "positions_angstrom": [[2.89, 8.423, 5.811], [7.888, 6.806, 6.159], [8.286, 2.009, 7.137], [9.665, 8.575, 5.663], [4.387, 8.602, 5.235], [0.044, 1.526, 11.926], [6.776, 9.222, 8.692], [4.516, 3.283, 10.204], [0.94, 4.81, 13.936], [8.072, 8.752, 7.828], [2.741, 0.304, 12.557], [0.066, 6.084, 10.336], [1.938, 3.24, 6.878], [7.496, 0.014, 9.336], [2.221, 6.263, 11.902], [9.381, 5.09, 9.844], [1.843, 8.073, 8.352], [3.144, 2.26, 6.398], [1.068, 7.08, 11.063], [1.388, 6.0, 6.352], [6.688, 2.006, 10.51], [4.971, 0.527, 5.646], [4.694, 0.025, 16.125], [1.742, 9.541, 5.453], [9.979, 3.673, 9.395], [8.966, 5.626, 8.347], [9.345, 0.261, 16.094], [3.631, 9.276, 16.071], [0.643, 9.047, 7.811], [0.4, 2.81, 6.574], [0.679, 2.643, 9.272], [2.182, 4.626, 6.115], [8.507, 4.777, 11.203], [0.284, 7.849, 12.258], [7.006, 9.18, 5.4], [5.868, 2.868, 6.09], [1.496, 6.551, 7.884], [10.315, 5.756, 6.055], [5.729, 4.251, 16.592], [6.164, 8.354, 9.903], [8.16, 8.385, 6.234], [7.604, 0.693, 10.784], [9.135, 0.892, 11.32], [10.125, 0.452, 6.183], [8.85, 5.644, 6.724], [0.992, 2.108, 10.739], [0.329, 9.528, 6.273], [1.84, 8.019, 9.969], [4.987, 1.571, 8.149], [6.822, 10.158, 11.802], [7.372, 2.855, 14.011], [9.874, 1.693, 7.155], [3.354, 1.286, 11.397], [5.483, 2.694, 16.046], [2.157, 7.042, 5.375], [8.659, 6.281, 13.769], [6.699, 8.537, 11.442], [2.726, 3.758, 12.167], [3.481, 5.647, 13.942], [5.635, 9.435, 7.565], [4.702, 1.822, 6.557], [6.578, 3.609, 8.451], [3.113, 8.473, 7.428], [2.266, 5.013, 13.065], [9.121, 4.273, 15.3], [1.97, 3.516, 8.463], [3.916, 2.788, 11.642], [10.328, 1.296, 8.64], [8.047, 4.34, 6.26], [5.676, 2.566, 9.324], [7.188, 3.207, 6.982], [5.518, 9.542, 5.952], [3.536, 2.308, 21.937], [0.035, 0.837, 23.33], [7.106, 4.641, 19.562], [7.031, 2.307, 21.942], [5.281, 4.795, 23.707], [5.286, 7.236, 23.758], [5.265, 8.515, 20.194], [5.287, 10.044, 23.703], [9.214, 6.265, 17.316], [2.104, 9.715, 16.126], [1.108, 0.62, 12.766], [5.439, 1.546, 14.284], [8.662, 8.983, 20.108], [8.071, 5.993, 15.75], [0.032, 4.835, 21.75], [0.03, 7.559, 21.945], [0.041, 10.086, 21.746], [5.331, 0.979, 19.889], [1.788, 10.042, 23.701], [0.024, 9.902, 19.635], [3.533, 4.836, 21.751], [3.618, 8.321, 19.277], [0.034, 2.31, 21.944], [8.199, 7.998, 18.3], [3.919, 8.234, 14.846], [3.534, 7.556, 21.947], [8.782, 4.795, 23.705], [1.711, 2.614, 15.735], [7.038, 7.555, 21.938], [10.479, 2.776, 19.172], [8.674, 4.053, 13.14], [1.8, 8.964, 20.121], [1.788, 1.983, 23.753], [3.536, 0.837, 23.328], [5.12, 1.106, 17.763], [8.78, 7.239, 23.765], [3.699, 2.361, 18.402], [9.202, 1.008, 19.629], [8.807, 3.654, 20.014], [3.54, 10.081, 21.746], [7.034, 6.089, 23.334], [8.782, 3.425, 22.232], [1.148, 0.925, 18.793], [3.704, 0.666, 13.84], [10.248, 8.518, 18.205], [3.935, 8.108, 17.253], [7.033, 0.839, 23.332], [8.783, 8.675, 22.23], [5.331, 3.924, 20.048], [1.781, 4.791, 23.706], [8.788, 10.048, 23.698], [7.844, 8.11, 16.096], [3.179, 1.153, 19.924], [1.783, 8.672, 22.229], [3.615, 10.261, 18.573], [1.665, 5.962, 16.314], [0.862, 4.412, 18.245], [5.282, 1.988, 23.76], [5.283, 3.427, 22.232], [5.287, 8.673, 22.231], [1.778, 7.234, 23.759], [7.034, 10.085, 21.749], [0.029, 6.087, 23.335], [7.273, 0.269, 19.721], [1.881, 2.948, 20.176], [1.784, 3.425, 22.23], [3.531, 6.087, 23.337], [8.997, 9.144, 13.82], [8.782, 1.988, 23.759], [7.035, 4.833, 21.75], [0.653, 4.164, 15.988], [2.731, 6.474, 19.113], [3.342, 4.427, 19.287], [6.955, 9.551, 18.209], [10.017, 2.71, 12.879], [5.807, 7.759, 12.474], [7.134, 4.223, 17.429], [4.431, 4.798, 17.358], [3.826, 7.625, 12.869], [0.811, 6.552, 18.123], [9.979, 2.586, 17.219], [3.704, 6.333, 15.95], [0.924, 0.849, 16.504], [8.114, 2.198, 16.2], [7.04, 1.604, 18.008], [7.205, 6.52, 19.131], [7.021, 0.392, 14.968], [8.234, 9.666, 15.286], [8.206, 7.909, 11.399], [9.154, 7.73, 12.833], [5.044, 2.757, 12.799], [2.894, 9.274, 12.183], [6.08, 5.448, 15.521]]}, "structure_after_r2SCAN": {"cell_angstrom": [10.5, 10.5, 29.0], "elements": "Si O O O O Si Si O O O Si O Si O O Si Si O Si Si O O O O O O O Si O O Si O O O O O O O Si O Si Si O O Si O Si O O O O Si O O O O Si O O O Si O O Si O O Si O O Si Si Si O Hf Hf O O O O O O O O Hf O Hf O O O O O Hf O Hf O Hf O O O O O Hf Hf O O Hf Hf O O O O O Hf Hf O O O O Hf Hf O O O O Hf Hf O O O O Hf Hf O O Hf Hf O Hf Hf O O O Hf O Lu O O O O O Lu Lu O Lu Lu Lu O O O Ge O Ge O O O", "tags": "000001011011011100101010101100101100001101100101011011011110000110100100221222121111112221212121122121112212111222111122122112111222222112212211111111111111111111111", "positions_angstrom": [[2.89, 8.423, 5.811], [7.888, 6.806, 6.159], [8.286, 2.009, 7.137], [9.665, 8.575, 5.663], [4.387, 8.602, 5.235], [0.039, 1.59, 11.941], [6.776, 9.222, 8.692], [4.523, 3.387, 10.143], [0.891, 5.0, 13.788], [8.072, 8.752, 7.828], [2.782, 0.442, 12.496], [0.123, 6.142, 10.304], [1.938, 3.24, 6.878], [7.505, 0.017, 9.332], [2.299, 6.351, 11.814], [9.433, 5.141, 9.83], [1.843, 8.073, 8.352], [3.144, 2.26, 6.398], [1.111, 7.152, 11.024], [1.388, 6.0, 6.352], [6.654, 2.011, 10.491], [4.971, 0.527, 5.646], [4.796, 0.406, 15.99], [1.742, 9.541, 5.453], [9.986, 3.703, 9.395], [8.966, 5.626, 8.347], [9.43, 0.615, 15.946], [3.742, 9.638, 15.88], [0.643, 9.047, 7.811], [0.4, 2.81, 6.574], [0.672, 2.655, 9.268], [2.182, 4.626, 6.115], [8.584, 4.894, 11.208], [0.386, 7.956, 12.223], [7.006, 9.18, 5.4], [5.868, 2.868, 6.09], [1.496, 6.551, 7.884], [10.315, 5.756, 6.055], [5.772, 4.62, 16.45], [6.185, 8.356, 9.913], [8.16, 8.385, 6.234], [7.609, 0.73, 10.766], [9.131, 0.963, 11.318], [10.125, 0.452, 6.183], [8.85, 5.644, 6.724], [0.978, 2.178, 10.753], [0.329, 9.528, 6.273], [1.891, 8.088, 9.953], [4.987, 1.571, 8.149], [6.829, 10.204, 11.793], [7.442, 3.246, 14.01], [9.874, 1.693, 7.155], [3.365, 1.429, 11.332], [5.505, 3.056, 15.953], [2.157, 7.042, 5.375], [8.761, 6.562, 13.755], [6.761, 8.59, 11.429], [2.763, 3.871, 12.177], [3.456, 5.83, 13.934], [5.635, 9.435, 7.565], [4.702, 1.822, 6.557], [6.578, 3.609, 8.451], [3.113, 8.473, 7.428], [2.293, 5.161, 13.011], [9.208, 4.597, 15.296], [1.97, 3.516, 8.463], [3.938, 2.919, 11.587], [10.328, 1.296, 8.64], [8.047, 4.34, 6.26], [5.661, 2.586, 9.308], [7.188, 3.207, 6.982], [5.518, 9.542, 5.952], [3.616, 2.803, 21.792], [0.116, 1.333, 23.186], [7.183, 5.083, 19.41], [7.112, 2.802, 21.797], [5.361, 5.29, 23.562], [5.367, 7.731, 23.613], [5.332, 8.996, 20.047], [5.368, 10.54, 23.559], [9.262, 6.662, 17.244], [2.213, 10.071, 16.009], [1.147, 0.697, 12.753], [5.454, 1.78, 14.239], [8.729, 9.427, 19.964], [8.11, 6.3, 15.695], [0.113, 5.33, 21.605], [0.11, 8.054, 21.8], [0.121, 10.582, 21.601], [5.409, 1.423, 19.752], [1.868, 10.537, 23.556], [0.1, 10.327, 19.491], [3.613, 5.331, 21.607], [3.701, 8.774, 19.111], [0.114, 2.805, 21.799], [8.257, 8.431, 18.152], [3.999, 8.548, 14.691], [3.614, 8.052, 21.803], [8.862, 5.29, 23.561], [1.83, 2.978, 15.654], [7.118, 8.05, 21.794], [10.55, 3.185, 19.049], [8.847, 4.286, 13.138], [1.879, 9.41, 19.977], [1.868, 2.478, 23.609], [3.617, 1.332, 23.184], [5.185, 1.53, 17.633], [8.86, 7.734, 23.62], [3.772, 2.795, 18.291], [9.28, 1.447, 19.502], [8.89, 4.119, 19.872], [3.62, 10.576, 21.602], [7.114, 6.584, 23.189], [8.862, 3.92, 22.088], [1.233, 1.345, 18.677], [3.721, 0.862, 13.782], [10.313, 8.958, 18.055], [4.078, 8.534, 17.108], [7.113, 1.335, 23.188], [8.864, 9.17, 22.085], [5.414, 4.382, 19.919], [1.862, 5.286, 23.561], [8.868, 10.543, 23.553], [7.92, 8.466, 15.973], [3.252, 1.602, 19.798], [1.863, 9.168, 22.085], [3.68, 10.711, 18.443], [1.689, 6.343, 16.15], [0.925, 4.825, 18.113], [5.362, 2.483, 23.615], [5.363, 3.922, 22.087], [5.367, 9.168, 22.086], [1.858, 7.729, 23.615], [7.114, 10.58, 21.604], [0.109, 6.582, 23.191], [7.347, 0.705, 19.564], [1.949, 3.398, 20.044], [1.865, 3.92, 22.085], [3.611, 6.582, 23.192], [9.158, 9.432, 13.708], [8.862, 2.483, 23.614], [7.115, 5.328, 21.606], [0.729, 4.501, 15.917], [2.811, 6.919, 18.91], [3.422, 4.873, 19.165], [7.022, 9.986, 18.052], [10.012, 2.749, 12.931], [5.922, 7.789, 12.49], [7.19, 4.638, 17.282], [4.5, 5.184, 17.259], [3.903, 7.751, 12.75], [0.864, 6.975, 17.95], [10.078, 2.936, 17.106], [3.755, 6.698, 15.874], [1.019, 1.202, 16.375], [8.206, 2.548, 16.061], [7.112, 2.026, 17.882], [7.242, 6.961, 18.979], [7.123, 0.713, 14.793], [8.337, 9.995, 15.128], [8.303, 8.059, 11.35], [9.256, 7.965, 12.786], [5.104, 2.91, 12.708], [3.009, 9.432, 12.09], [6.096, 5.825, 15.388]]}, "run_times": ["melt and quench of 2 cells with the learned potential PET-MAD, 64 runs (165 atoms): 2,014 to 6,081 s each on 4 vCPUs (AMD EPYC, Intel Xeon).", "r²SCAN relaxation, 128 runs (165 atoms): 111 to 1,196 s each on 16 vCPUs (AMD EPYC, Intel Xeon).", "HSE06 single point, 4 runs (165 atoms): 721 to 975 s each on 16 vCPUs (AMD EPYC, Intel Xeon)."]}